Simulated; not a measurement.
{"formula": "Li3MnTi2S6", "space_group": "C2/m", "property": "altermagnetism and spin splitting", "method": {"name": "r²SCAN", "program": "dft", "known_error": "Its classing of a given order agreed with a second analysis for all 137 antiferromagnets in our tests, so it is as sure as the calculated order and structure."}, "notes": ["The remaining notes are on the crystal's structure and ground state.", "r²SCAN can choose the wrong magnetic order, or give one to a crystal that really has none."], "caution": "The crystal's structure or ground state is in some doubt; see the notes after the results.", "values": {"is_altermagnet": false, "largest_spin_moment_within_a_sphere_μB": 4.26}, "structure": {"cell": {"a": 6.19, "b": 10.656, "c": 6.373, "beta": 108.6}, "sites": [["Li", "2a", 0, 0, 0], ["Li", "4g", 0, 0.3287, 0], ["Mn", "2d", 0, 0.5, 0.5], ["Ti", "4h", 0, 0.156, 0.5], ["S", "4i", 0.2384, 0, 0.7441], ["S", "8j", 0.2502, 0.3283, 0.7291]], "relaxed_in": "r²SCAN", "starting_structure": "a calculated one from the Alexandria database"}, "ground_state": {"method": "r²SCAN", "program": "dft", "energy_above_hull_meV_per_atom": 9, "magnetic_order": "antiferromagnetic"}, "notes_on_the_results": {"notes": ["In the calculated order, spins are parallel out to 6.19 Å, and opposed in all of the Mn–Mn pairs at 6.37 Å and in all at 7.33 Å. The real crystal's pattern can be another.", "It isn't an altermagnet, since a translation takes one spin's atoms to the other's, which makes the two spins' bands the same at every k-point. None of the orders that were searched is one.", "The remaining notes are on the crystal's structure and ground state.", "Calculated moments can open a gap as narrow as this crystal's in one that is really a metal, as r²SCAN's do in TaSe₂, though a real gap may also be wider."]}}